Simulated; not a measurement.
{"formula": "MgTi4Se8", "space_group": "C2/m", "property": "magnetic moments under pressure", "method": {"name": "r²SCAN, from cells of slightly less and more volume with the shape and atoms relaxed, at 0 K", "program": "dft", "known_error": "In our tests of r²SCAN on three strongly magnetic metals, the net moment's fall with pressure was within 12% of the measured one in two of them, but three times too small in YFe₂, and in 29 crystals whose d ln m/d ln V was 1 or more, another meta-GGA found no magnetic order in half, and typically differed by a factor of two in the rest."}, "notes": ["The remaining notes are on the crystal's structure and ground state.", "Without a U, r²SCAN can turn an insulating sulfide or selenide with moments into a metal, as r²SCAN did GaV₄S₈ in our tests, though most such metals had no gap in HSE06 either."], "caution": "Some of these results are doubtful; see the notes after them.", "structure": {"cell": {"a": 12.485, "b": 7.224, "c": 8.889, "beta": 133.83}, "sites": [["Mg", "2a", 0, 0, 0], ["Ti", "4h", 0, 0.2617, 0.5], ["Ti", "4i", 0.259, 0, 0.5097], ["Se", "4i", 0.029, 0, 0.7268], ["Se", "4i", 0.4631, 0, 0.2575], ["Se", "8j", 0.2159, 0.2497, 0.2607]], "relaxed_in": "r²SCAN", "starting_structure": "a calculated one from the Alexandria database"}, "values": {"log_moment_slope_with_log_volume": null, "hydrostatic_bulk_modulus_GPa": 42.8}, "ground_state": {"method": "r²SCAN", "program": "dft", "energy_above_hull_meV_per_atom": 4, "magnetic_order": "ferromagnetic", "kind_of_order_is_decided_in_this_method": false}, "notes_on_the_results": {"notes": ["With 2% less and more volume (steps of 0.02 in ln V), and the shape and atoms relaxed, in the same magnetic order, the pressure changes by +0.90 and −0.81 GPa, which is a bulk modulus of 42.8 GPa. Each 1% of volume changes a by 0.22%, b by 0.22% and c by 0.39%, and the angles too.", "The integral of the spin density's size, which is 0.21 μB per atom, changes by −3.12% when squeezed and by +1.75% when stretched. Those make no single slope, as where the spin state changes. The squeezed side alone gives a d ln m/d ln V of 1.56 and the stretched side 0.88, and neither counts as a result.", "The remaining notes are on the crystal's structure and ground state.", "Learned potentials relaxed some other structures of this formula and put them higher, and DFT didn't calculate them, so one may still be lower.", "The magnetic order is undecided, since the lowest states are too close to rank with confidence. DFT often gives a metal weak moments that the real one lacks, so this one's may not be real."]}, "run_times": {"this_property": ["r²SCAN relaxation in a fixed cell, 7 runs (13 atoms, 7×7×7 k-mesh, spin-polarised): from 44 s (1 step) to 3.2 min (5 steps) on 16 vCPUs (Intel Xeon), summing to 12 min."]}}